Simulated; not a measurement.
{"formula": "TlLuTe2", "space_group": "R-3m", "property": "Seebeck coefficient against doping and temperature", "of": {"carriers": "electrons"}, "method": {"name": "Boltzmann equation at a constant relaxation time, on r²SCAN's bands with spin–orbit coupling and without rVV10", "program": "The DFT code and BoltzTraP2 26.3.1", "known_error": "In our tests on 18 doped crystals with gaps under 1 eV in r²SCAN, it missed 76 measured coefficients by 24 μV/K in the median, and nine in ten by under 100. Our checks add no k-points between the lines that a note describes, so a value can occasionally be off by several times what they show, above all where many bands cross near an edge, as in a supercell."}, "notes": ["The undoped values hang on the gap, and the coefficient above all on the assumption that electrons and holes have the same relaxation time. At 300 K they hold only for a perfect crystal, since a real one's defects can outnumber so few carriers.", "Each mass is that of one parabolic band with as many electrons and the same conductivity or Seebeck coefficient. Those are of the electrons alone, and count the undoped crystal's own among them.", "The values without an axis are for grains of all orientations side by side.", "While one sign of carrier conducts, the coefficient depends on how the relaxation time changes with energy, and not on its length. The second set of values has scattering in proportion to the density of states, which in doped crystals missed measurements by more, nearly always falling short, and sometimes had the wrong sign.", "The highest power factor is sought among the dopings of 10¹⁷ to 10²¹ per cm³ that give the coefficient the carriers' own sign, and leave the Fermi level within 0.5 eV of the gap.", "Doping only moves the Fermi level in the static crystal's bands, which is crude at 10²¹ per cm³. Phonon drag and polarons are left out, and whether the crystal can be so doped or so heated isn't calculated.", "The remaining notes are on the crystal's structure and ground state.", "Without spin–orbit coupling, a narrow gap in r²SCAN+rVV10 of a compound of Sb, Te, Hg or Tl can be too wide as well as too narrow.", "With spin–orbit coupling a gap in r²SCAN+rVV10 is usually too narrow, so it needn't be nearer the real one than the gap without."], "caution": "Some of these results are doubtful; see the notes after them.", "structure": {"cell": {"a": 4.336, "c": 24.289}, "sites": [["Tl", "3a", 0, 0, 0], ["Lu", "3b", 0, 0, 0.5], ["Te", "6c", 0, 0, 0.2369]], "relaxed_in": "r²SCAN+rVV10", "starting_structure": "a calculated one from the Materials Project"}, "values": {"net_doping_per_cm3": [1e+18, 1e+19, 1e+20, 1e+21], "seebeck_coefficient_microvolt_per_K": {"300 K": [-600, -402, -211, -54], "600 K": [-643, -481, -284, -106], "900 K": [-41, -472, -331, -147]}, "seebeck_coefficient_with_scattering_by_density_of_states_microvolt_per_K": {"300 K": [-551, -354, -171, -36], "600 K": [null, -428, -246, -65], "900 K": [349, 158, -268, -96]}, "seebeck_coefficient_by_axis_microvolt_per_K": {"a": {"300 K": [-602, -404, -213, -54], "600 K": [-657, -481, -285, -103], "900 K": [-173, -490, -328, -142]}, "c": {"300 K": [-578, -380, -189, -54], "600 K": [-512, -475, -283, -142], "900 K": [279, -323, -356, -191]}}, "conductivity_over_relaxation_time_1e18_per_ohm_m_s": {"300 K": [0.058, 0.58, 5.7, 48], "600 K": [0.054, 0.52, 5.1, 44], "900 K": [0.21, 0.49, 4.5, 39]}, "conductivity_over_relaxation_time_by_axis_1e18_per_ohm_m_s": {"a": {"300 K": [0.079, 0.79, 7.7, 67], "600 K": [0.073, 0.71, 7.0, 60], "900 K": [0.23, 0.65, 6.1, 53]}, "c": {"300 K": [0.018, 0.18, 1.6, 10], "600 K": [0.016, 0.14, 1.3, 11], "900 K": [0.19, 0.16, 1.2, 12]}}, "undoped_seebeck_coefficient_microvolt_per_K": {"300 K": 360, "600 K": 158, "900 K": 99}, "undoped_seebeck_coefficient_with_scattering_by_density_of_states_microvolt_per_K": {"300 K": 1018, "600 K": 503, "900 K": 331}, "undoped_seebeck_coefficient_by_axis_microvolt_per_K": {"a": {"300 K": 83, "600 K": -6, "900 K": -18}, "c": {"300 K": 881, "600 K": 468, "900 K": 320}}, "undoped_conductivity_over_relaxation_time_1e18_per_ohm_m_s": {"300 K": 1.6e-05, "600 K": 0.018, "900 K": 0.23}, "undoped_conductivity_over_relaxation_time_by_axis_1e18_per_ohm_m_s": {"a": {"300 K": 1.6e-05, "600 K": 0.018, "900 K": 0.23}, "c": {"300 K": 1.7e-05, "600 K": 0.019, "900 K": 0.24}}, "undoped_carriers_of_each_sign_per_cm3": {"300 K": 81000000000000.0, "600 K": 1e+17, "900 K": 1.4e+18}, "fermi_level_above_the_conduction_band_bottom_eV": {"300 K": [-0.12, -0.06, 0.01, 0.15], "600 K": [-0.29, -0.17, -0.04, 0.13], "900 K": [-0.43, -0.3, -0.12, 0.1]}, "conductivity_mass_in_electron_masses": {"300 K": [0.48, 0.48, 0.49, 0.59], "600 K": [0.54, 0.55, 0.55, 0.64], "900 K": [0.62, 0.62, 0.63, 0.72]}, "seebeck_mass_in_electron_masses": {"300 K": [2.3, 2.3, 2.3, 1.8], "600 K": [2.1, 2.1, 2.1, 1.9], "900 K": [2.0, 2.0, 2.0, 2.0]}, "highest_power_factor_over_relaxation_time_1e10_W_per_m_K2_s": {"300 K": 28, "600 K": 57, "900 K": 86}, "doping_at_that_power_factor_per_cm3": {"300 K": 2e+20, "600 K": 4e+20, "900 K": 8e+20}, "seebeck_coefficient_at_that_power_factor_microvolt_per_K": {"300 K": -153, "600 K": -166, "900 K": -166}, "gap_of_these_bands_eV": 0.62}, "ground_state": {"method": "r²SCAN+rVV10", "program": "dft", "energy_above_hull_meV_per_atom": 0, "magnetic_order": "none"}, "notes_on_the_results": {"notes": ["The undoped crystal's own electrons and holes change the coefficient by 10 μV/K or more up to 10¹⁸ per cm³ at 600 K and up to 10¹⁹ at 900 K, and the second set's often at heavier doping and lower temperature too. Those values hang on the gap, and on giving electrons and holes the same relaxation time. r²SCAN usually makes a gap too narrow. HSE06 gives these bands a gap of 0.79 eV.", "The bands have a gap of 0.62 eV, against a gap of 0.77 eV without spin–orbit coupling.", "Within 0.3 eV of their bottom, the conduction bands have minima at a point near k = (0, 0.43, 1.39) (6 valleys), at a point near k = (0.28, 0.29, 1.49) (6 valleys, 0.21 eV higher) and at the zone-boundary point k = (0, 0.5, 1) (3 valleys, 0.25 eV higher). Here k is in the reciprocal axes of the conventional cell. Valleys with a barrier of under 15 meV between them count as one. Where two bands cross, the interpolation can make the crossing look like a valley.", "The sums count the calculated bands' states within 1.2 eV of the band edges, with BoltzTraP2's limit on the Fermi function's argument (fd._FD_XMAX) set to 60. For the second set, our script finds the mean squared velocity at each energy in bins of 0.005 meV, on up to eight randomly shifted k-meshes.", "BoltzTraP2 interpolated the bands from 1,296 k-points that symmetry leaves distinct, and misses further points near the edges by about 1 meV. The crystal's lattice planes lie up to 8.1 Å apart, so each k-point near a band edge was put on a line of 16 across the zone, at right angles to those planes. As a check, the sums were repeated with lines of half as many, and with a Fourier series that is smoother from one line to the next, each time with other random shifts. That changes the given tables of Seebeck coefficients and conductivities by 5% or less, with a coefficient's size taken as at least 86 μV/K and at most 500. Any that it changes by over 5%, or doesn't give, is null, as is an axis's coefficient wherever its conductivity is. So is any mass or power factor that rests on one, or itself changes by over 10%, or whose best doping isn't settled."]}, "run_times": {"this_property": ["r²SCAN single point, 2 runs (4 atoms): 6 s (81 k-points) and 7 s (338 k-points) on 4 vCPUs.", "r²SCAN single point with band energies, 2 runs (4 atoms, 196 k-points): 7 s (bands at 14 k-points) and 10 s (bands at 99 k-points) on 4 vCPUs.", "r²SCAN+SOC single point with band energies, 3 runs (4 atoms, 196 k-points): from 8 s (bands at 42 k-points) to 15 s (bands at 165 k-points) on 16 vCPUs (AMD EPYC), summing to 37 s.", "r²SCAN+SOC single point with band energies, 5 runs (4 atoms, 196 k-points): from 47 s to 3.4 min (both of those: bands at 202 k-points) on 4 vCPUs (Intel Xeon), summing to 10 min.", "BoltzTraP2, band interpolation and Boltzmann transport, 3 runs (4 atoms, 4 bands): from 9 s (656 irreducible k-points) to 15 s (1,296 irreducible k-points) on 4 vCPUs (AMD EPYC), summing to 37 s.", "BoltzTraP2, band interpolation and search for valleys (4 atoms, 4 bands, 291 irreducible k-points): 3 s on 4 vCPUs (AMD EPYC).", "Together these used 54 vCPU-minutes."]}}